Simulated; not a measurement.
{"material": "amorphous SiO₂/largely crystalline HfO₂ with an oxide layer of 75% Pa and 25% Eu", "family": "dipole layers between amorphous silica and largely crystalline hafnia", "design": {"dopant": "Pa", "codopant": "Eu", "share": 25}, "added_cations_1e14_per_cm2": {"Eu": 1.81, "Pa": 5.44}, "method": "Learned potentials made this structure. NEP89 quenched the two films, and PET-MAD relaxed them, and then, with every mass set to 25 u, melted the middle of the stack at 5000 K, held it at 3200 K for 4.5 ps, cooled it to 1400 K in 9 ps and then to 100 K, and relaxed it. r²SCAN in VASP at 420 eV (PAW, Γ point, dipole correction) then relaxed it for up to 12 steps, towards 0.12 eV/Å. Atoms tagged 0 stayed where the potentials put them, and those tagged 2 moved as one body. A threshold shift is the vacuum step of a blank, which is the same stack with a layer of HfO₂, less this stack's. The learned potential is poor for open 4f shells, so it melted Y in place of Eu, and only the DFT relaxation tells the two apart. There Eu is trivalent, with its 4f electrons held in the core, so their levels are left out of the gap. Our DFT code has no PAW file of Eu, Gd or Yb with 4f in the core, so VASP calculated these cells. The undoped ones are our DFT code's.", "check_against_measurements": "This method missed its check: for six elements, differences between mean shifts were 0.32 V off, where 0.25 was allowed and predicting no change gives 0.44. That supports a large change's direction, and not its size. The other quantities are unchecked. No measured shift was compared for Eu. No measured shift was compared for Pa.", "limits": "There is no silicon channel, gate metal or fixed charge, and the layer was put at the interface by hand. The potentials have no explicit long-range electrostatics. PET-MAD's energies favour large dipoles more than r²SCAN's do, so it probably exaggerates differences between layers. The slab's free faces can set its gap. The melt's height is fixed by an assumed volume for each oxide, which the added thickness mostly repeats.", "note": "This is one small glass. Its step scatters from glass to glass by 0.6 to 1.2 V, depending on the layer, so only the mean of many is a prediction. A state's shares are of its weight inside VASP's PAW spheres, and another division would give other shares.", "zero_of_the_shifts": "The blank only adds HfO₂ to HfO₂, which should shift nothing, yet its vacuum step lies 0.26 ± 0.05 V from that of the stack with no layer, for an unknown cause. So the zero of these shifts is unsure by about that much, and those from the blank were mostly more negative than the measured ones.", "threshold_shift_of_all_cells_V": {"mean": -0.34, "standard_error": 0.055, "cells": 128, "mean_from_the_stack_with_no_layer": -0.075}, "r2SCAN": {"vacuum_step_hafnia_less_silica_eV": -1.544, "slab_gap_eV": 2.742, "highest_filled_state_shares": {"O": 0.93, "Si": 0.01, "Hf": 0.04, "Pa": 0.0, "Eu": 0.01}, "lowest_empty_state_shares": {"O": 0.02, "Si": 0.0, "Hf": 0.01, "Pa": 0.96, "Eu": 0.0}, "threshold_shift_V": 0.568, "largest_force_left_eV_per_angstrom": 0.122, "dopants": {"Eu": {"effective_coordination_number": 6.08, "oxygen_bond_angstrom": 2.387, "share_of_its_oxygens_on_Si": 0.5, "share_of_its_oxygens_on_Hf": 0.43}, "Pa": {"effective_coordination_number": 5.41, "oxygen_bond_angstrom": 2.177, "share_of_its_oxygens_on_Si": 0.31, "share_of_its_oxygens_on_Hf": 0.66}}, "Si_O_Si_bridges": 40, "oxygens_on_one_Si": 16, "O_O_bonds": 0}, "structure_from_the_learned_potentials": {"cell_angstrom": [10.5, 10.5, 30.0], "elements": "O O O O O O Si O Si Si Si O O O O O Si Si Si O O O O O O Si Si Si O O O Si O O O O Si O O O O Si O O O O Si Si O O Si Si O O Si O O O O O Si Si Si Si O O O Si O O O Si O O Hf O O Hf O Hf O O O Hf O Hf O O O O Hf O Hf Hf Hf Hf O O O O O O Hf O O O Hf O Hf O O O O Hf O O Hf Hf O O O Hf O O Hf O Hf O O O Hf Hf O O O Hf Hf O O O O Hf O O O O O Pa O Pa O O Pa Eu O O O Pa Pa O O O Eu O Pa O O O O O", "tags": "10111001101101000101001001100010000101111001000010001111001111100101010121112212222122111221211121121122211112112222121221122112211122122111222111111111111111111111111111", "positions_angstrom": [[7.844, 2.57, 10.026], [5.072, 6.774, 6.602], [5.978, 4.256, 9.541], [7.727, 4.539, 11.648], [3.959, 4.475, 13.426], [7.881, 7.636, 6.265], [1.552, 8.604, 6.607], [5.073, 6.538, 10.204], [4.588, 5.102, 9.69], [4.148, 9.952, 6.44], [4.11, 6.162, 17.383], [0.916, 8.23, 12.111], [2.979, 3.093, 6.509], [3.293, 2.153, 12.401], [3.766, 5.393, 8.332], [9.77, 1.144, 8.697], [4.413, 2.364, 6.741], [3.887, 8.514, 15.282], [8.202, 1.289, 9.1], [3.671, 4.32, 10.782], [1.189, 4.68, 8.091], [5.832, 3.13, 6.433], [0.284, 0.04, 13.056], [2.469, 7.542, 7.472], [9.342, 5.638, 5.544], [0.783, 6.729, 11.59], [3.847, 0.655, 11.965], [9.357, 4.074, 5.99], [6.7, 7.83, 8.456], [0.802, 9.751, 7.471], [1.064, 6.622, 10.007], [0.252, 5.694, 8.952], [4.373, 0.968, 5.892], [9.897, 6.681, 7.952], [2.63, 5.498, 6.009], [7.782, 6.796, 10.408], [3.447, 0.871, 8.894], [7.948, 1.21, 12.766], [0.75, 10.091, 10.263], [5.672, 3.011, 11.807], [9.71, 6.333, 12.034], [7.42, 2.819, 6.713], [1.883, 1.278, 8.711], [5.394, 9.08, 15.424], [0.444, 3.66, 5.903], [4.423, 2.023, 8.329], [1.805, 4.212, 6.634], [0.62, 0.262, 8.71], [7.724, 0.051, 9.99], [3.784, 10.035, 8.033], [9.432, 7.019, 6.412], [6.34, 7.835, 6.879], [5.221, 0.246, 12.616], [9.674, 4.913, 9.88], [6.368, 7.493, 10.006], [1.658, 5.711, 12.432], [8.34, 2.939, 5.304], [7.462, 1.465, 7.646], [9.354, 4.915, 15.018], [3.934, 0.608, 10.37], [4.15, 3.527, 12.138], [8.684, 5.613, 10.952], [10.188, 3.532, 15.256], [3.541, 6.37, 7.057], [8.438, 3.956, 7.389], [7.688, 7.033, 15.885], [2.795, 9.296, 5.735], [6.8, 3.527, 10.759], [5.598, 9.187, 6.315], [6.053, 8.675, 10.976], [0.24, 7.899, 5.868], [1.088, 9.823, 11.851], [7.782, 3.092, 22.677], [1.882, 2.194, 17.129], [2.785, 6.662, 20.606], [1.28, 3.931, 15.046], [7.781, 10.093, 22.678], [3.943, 1.338, 23.174], [0.601, 2.686, 19.732], [1.277, 6.587, 24.27], [7.825, 1.34, 24.635], [10.309, 6.589, 22.876], [10.308, 3.089, 22.878], [8.216, 3.029, 20.484], [2.572, 4.838, 24.646], [1.278, 3.087, 24.27], [8.139, 6.712, 18.992], [5.365, 2.54, 17.827], [8.644, 9.35, 18.125], [7.825, 4.84, 24.633], [6.532, 3.087, 24.264], [3.894, 8.384, 21.026], [9.195, 4.838, 23.162], [0.2, 1.705, 18.066], [3.632, 2.996, 16.825], [2.163, 3.459, 20.595], [0.131, 1.338, 24.69], [0.441, 0.256, 16.541], [9.884, 5.174, 18.242], [5.385, 1.337, 24.696], [6.793, 9.895, 20.224], [6.113, 5.697, 20.466], [1.278, 10.087, 24.27], [0.131, 4.839, 24.692], [2.531, 6.591, 22.688], [3.687, 7.514, 16.599], [7.328, 2.031, 17.152], [3.369, 10.098, 18.947], [6.994, 10.179, 11.855], [10.308, 10.088, 22.879], [1.248, 5.276, 20.454], [3.484, 1.206, 20.997], [5.056, 10.088, 22.883], [6.532, 6.587, 24.263], [2.572, 1.341, 24.647], [5.384, 8.337, 24.695], [5.319, 4.159, 19.425], [9.195, 1.338, 23.162], [9.044, 1.317, 21.12], [2.53, 3.092, 22.687], [7.782, 6.592, 22.677], [10.035, 6.391, 19.835], [1.298, 8.018, 20.548], [2.573, 8.34, 24.644], [3.944, 8.338, 23.173], [7.41, 3.837, 18.78], [8.923, 10.124, 19.984], [5.385, 4.838, 24.695], [7.824, 8.339, 24.632], [9.637, 2.981, 16.76], [2.17, 9.837, 20.523], [9.005, 0.364, 14.075], [0.13, 8.337, 24.692], [5.056, 3.088, 22.883], [0.811, 7.029, 15.131], [6.532, 10.087, 24.264], [9.196, 8.338, 23.162], [9.444, 8.966, 15.422], [5.944, 8.131, 18.37], [9.091, 4.792, 20.979], [5.056, 6.587, 22.881], [3.943, 4.837, 23.174], [2.53, 10.094, 22.688], [3.793, 4.797, 21.072], [10.161, 2.131, 14.432], [7.837, 0.65, 15.781], [0.476, 10.465, 19.466], [5.073, 0.678, 19.528], [2.603, 10.194, 12.357], [2.461, 5.698, 14.386], [3.393, 6.288, 18.798], [3.405, 5.002, 16.423], [7.123, 9.048, 16.702], [9.15, 7.2, 14.201], [3.449, 3.296, 19.069], [6.208, 0.296, 17.76], [8.144, 9.105, 13.174], [0.713, 8.702, 16.672], [6.672, 7.614, 20.232], [0.359, 7.51, 18.192], [6.153, 2.454, 20.402], [7.106, 3.714, 16.111], [1.852, 1.159, 14.802], [2.625, 9.552, 15.42], [8.135, 5.207, 17.13], [3.627, 7.477, 14.062], [8.623, 1.537, 18.718], [9.036, 8.265, 20.871], [5.526, 5.434, 17.727], [3.748, 1.959, 15.25]]}, "structure_after_r2SCAN": {"cell_angstrom": [10.5, 10.5, 30.0], "elements": "O O O O O O Si O Si Si Si O O O O O Si Si Si O O O O O O Si Si Si O O O Si O O O O Si O O O O Si O O O O Si Si O O Si Si O O Si O O O O O Si Si Si Si O O O Si O O O Si O O Hf O O Hf O Hf O O O Hf O Hf O O O O Hf O Hf Hf Hf Hf O O O O O O Hf O O O Hf O Hf O O O O Hf O O Hf Hf O O O Hf O O Hf O Hf O O O Hf Hf O O O Hf Hf O O O O Hf O O O O O Pa O Pa O O Pa Eu O O O Pa Pa O O O Eu O Pa O O O O O", "tags": "10111001101101000101001001100010000101111001000010001111001111100101010121112212222122111221211121121122211112112222121221122112211122122111222111111111111111111111111111", "positions_angstrom": [[7.841, 2.583, 9.996], [5.072, 6.774, 6.602], [5.981, 4.266, 9.559], [7.746, 4.506, 11.662], [3.974, 4.555, 13.373], [7.881, 7.636, 6.265], [1.552, 8.604, 6.607], [5.089, 6.555, 10.211], [4.591, 5.114, 9.694], [4.148, 9.952, 6.44], [4.54, 6.51, 17.342], [0.667, 8.332, 12.138], [2.979, 3.093, 6.509], [3.32, 2.116, 12.482], [3.766, 5.393, 8.332], [9.77, 1.144, 8.697], [4.413, 2.364, 6.741], [4.219, 8.826, 15.351], [8.202, 1.289, 9.1], [3.666, 4.295, 10.771], [1.189, 4.68, 8.091], [5.832, 3.13, 6.433], [0.348, 0.325, 12.842], [2.469, 7.542, 7.472], [9.342, 5.638, 5.544], [0.774, 6.813, 11.571], [3.86, 0.605, 11.957], [9.357, 4.074, 5.99], [6.7, 7.83, 8.456], [0.802, 9.751, 7.471], [1.056, 6.657, 10.0], [0.252, 5.694, 8.952], [4.373, 0.968, 5.892], [9.897, 6.681, 7.952], [2.63, 5.498, 6.009], [7.818, 6.735, 10.377], [3.447, 0.871, 8.894], [7.953, 1.377, 12.641], [0.772, 10.037, 10.199], [5.667, 3.0, 11.806], [9.757, 6.28, 12.025], [7.42, 2.819, 6.713], [1.883, 1.278, 8.711], [5.727, 9.407, 15.436], [0.444, 3.66, 5.903], [4.423, 2.023, 8.329], [1.805, 4.212, 6.634], [0.62, 0.262, 8.71], [7.734, 0.061, 10.012], [3.784, 10.035, 8.033], [9.432, 7.019, 6.412], [6.34, 7.835, 6.879], [5.23, 0.215, 12.633], [9.708, 4.88, 9.883], [6.417, 7.481, 10.017], [1.794, 6.007, 12.476], [8.34, 2.939, 5.304], [7.462, 1.465, 7.646], [9.651, 5.257, 15.016], [3.97, 0.672, 10.371], [4.158, 3.526, 12.139], [8.71, 5.564, 10.956], [10.42, 3.826, 15.169], [3.541, 6.37, 7.057], [8.438, 3.956, 7.389], [8.116, 7.423, 15.92], [2.795, 9.296, 5.735], [6.805, 3.516, 10.763], [5.598, 9.187, 6.315], [6.201, 8.644, 11.05], [0.24, 7.899, 5.868], [1.09, 9.886, 11.786], [8.177, 3.487, 22.61], [2.27, 2.646, 17.091], [3.218, 7.04, 20.565], [1.536, 4.166, 14.987], [8.176, 10.488, 22.611], [4.338, 1.733, 23.108], [1.069, 3.034, 19.702], [1.673, 6.982, 24.203], [8.221, 1.735, 24.568], [10.705, 6.984, 22.809], [10.704, 3.484, 22.811], [8.596, 3.418, 20.432], [2.968, 5.233, 24.579], [1.673, 3.482, 24.203], [8.589, 7.01, 18.938], [5.779, 2.858, 17.822], [9.175, 9.723, 18.014], [8.22, 5.235, 24.566], [6.928, 3.482, 24.197], [4.3, 8.762, 20.974], [9.59, 5.233, 23.095], [0.606, 2.108, 18.03], [4.055, 3.386, 16.841], [2.624, 3.798, 20.55], [0.527, 1.733, 24.623], [0.829, 0.675, 16.53], [10.304, 5.395, 18.135], [5.781, 1.732, 24.629], [7.243, 10.31, 20.132], [6.549, 6.081, 20.401], [1.674, 10.482, 24.203], [0.526, 5.234, 24.625], [2.927, 6.986, 22.622], [4.078, 7.93, 16.75], [7.746, 2.376, 17.093], [3.831, 10.541, 18.926], [7.035, 10.23, 11.88], [10.703, 10.482, 22.812], [1.714, 5.63, 20.356], [3.884, 1.623, 20.946], [5.451, 10.483, 22.816], [6.927, 6.982, 24.196], [2.968, 1.736, 24.58], [5.78, 8.732, 24.628], [5.715, 4.613, 19.361], [9.591, 1.733, 23.096], [9.451, 1.722, 21.063], [2.926, 3.487, 22.62], [8.178, 6.986, 22.61], [10.505, 6.608, 19.635], [1.77, 8.405, 20.418], [2.968, 8.735, 24.577], [4.34, 8.732, 23.106], [7.805, 4.214, 18.7], [9.349, 10.548, 19.894], [5.78, 5.232, 24.628], [8.22, 8.734, 24.565], [9.943, 3.248, 16.678], [2.6, 10.224, 20.462], [9.18, 0.734, 13.91], [0.526, 8.731, 24.625], [5.451, 3.482, 22.816], [1.16, 7.387, 15.117], [6.928, 10.481, 24.198], [9.591, 8.732, 23.095], [9.812, 9.414, 15.303], [6.496, 8.476, 18.35], [9.508, 5.142, 20.917], [5.452, 6.982, 22.814], [4.338, 5.232, 23.107], [2.926, 10.489, 22.621], [4.215, 5.164, 21.038], [10.297, 2.486, 14.268], [8.147, 0.983, 15.703], [0.906, 10.859, 19.411], [5.522, 1.119, 19.495], [2.649, 10.067, 12.237], [2.689, 5.965, 14.377], [4.014, 6.454, 18.848], [3.776, 5.386, 16.372], [7.521, 9.45, 16.651], [9.461, 7.548, 14.086], [3.893, 3.641, 19.029], [6.681, 0.648, 17.736], [8.278, 9.346, 13.213], [0.953, 9.105, 16.619], [7.224, 7.983, 20.242], [0.816, 7.789, 18.101], [6.533, 2.898, 20.365], [7.481, 4.033, 16.061], [2.226, 1.597, 14.825], [2.949, 9.862, 15.423], [8.467, 5.562, 17.064], [3.971, 7.665, 14.22], [9.043, 1.917, 18.686], [9.382, 8.699, 20.811], [5.985, 5.774, 17.562], [4.185, 2.331, 15.292]]}, "run_times": ["melt and quench of 2 cells with the learned potential PET-MAD, 64 runs (170 atoms): 2,748 to 5,863 s each on 4 vCPUs (AMD EPYC, Intel Xeon).", "r²SCAN relaxation in VASP, 128 runs (170 atoms): 1,240 to 6,112 s each on 16 vCPUs (AMD EPYC, Intel Xeon).", "HSE06 single point in VASP, 4 runs (170 atoms): 1,778 to 3,280 s each on 16 vCPUs (AMD EPYC)."]}